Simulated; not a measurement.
{"formula": "ScCoCuSi2", "space_group": "I-4m2", "property": "Bader charges", "method": {"name": "r²SCAN, with Bader's analysis of the density", "program": "our DFT code", "known_error": "In our tests on over 100 crystals, our DFT code's and VASP's mean charges of an element differed by 0.01 e in the median, and by about 0.3 e at most, in perchlorates, where our DFT code's match a calculation with all the electrons."}, "notes": ["A Bader charge is not an oxidation state: in a salt it's usually smaller, and in an alloy it also counts how the atoms share the space.", "Our own script averages the atoms' charges, and gives any maximum of the density on a bond between two like atoms of a non-metal or metalloid to those atoms.", "Electrons between the atoms, as in an electride, count as an atom's unless the density has a maximum there.", "The remaining notes are on the crystal's structure and ground state.", "r²SCAN puts the magnetic metals Cr, Fe and Co too low in energy beside many of their compounds, so one that has been made can seem unstable, most of all where that element is among its competing phases.", "r²SCAN can give a metal moments that are too large, or that the real one lacks, and can choose the wrong order."], "structure": {"cell": {"a": 3.778, "c": 9.868}, "sites": [["Sc", "2a", 0, 0, 0], ["Co", "2c", 0, 0.5, 0.25], ["Cu", "2d", 0, 0.5, 0.75], ["Si", "4e", 0, 0, 0.3829]], "relaxed_in": "r²SCAN", "starting_structure": "a calculated one from the Alexandria database"}, "values": {"mean_charges_e": {"Sc": 1.6, "Co": -0.41, "Cu": -0.4, "Si": -0.39}, "mean_basin_volumes_Å3": {"Sc": 11.1, "Co": 13.7, "Cu": 13.3, "Si": 16.2}}, "ground_state": {"method": "r²SCAN", "program": "our DFT code", "energy_above_hull_meV_per_atom": 60, "magnetic_order": "ferromagnetic"}, "run_times": {"this_property": ["Our DFT code, r²SCAN single point with Bader charges (5 atoms, 1,568 k-points, spin-polarised): 73 s on 4 vCPUs (Intel Xeon)."]}}